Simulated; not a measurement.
{"formula": "TaMo3", "space_group": "P4/nmm", "property": "orbital make-up of the electronic states", "method": {"name": "r²SCAN, with Löwdin's projections of the states", "program": "our DFT code", "known_error": "In our tests on 61 crystals, our DFT code and VASP agreed within 0.05 eV on a centre and 1 point on a share nine times in ten, but another choice of orbitals often changes a share by 10 to 60% of itself, and typically moves a centre by 0.1 eV, or by 0.3 for an early metal's d and 0.7 for a metal's p."}, "notes": ["Our DFT code projects the states on free atoms' orbitals, made orthogonal by Löwdin's method, and our own script averages over energy, so counts and shares are approximate.", "A shell's centre is the mean energy of the middle 80% of its filled states, over all its element's atoms, and its marks are the means around their 10% and 90% points. Its count includes its share of the bonds, so a formally empty shell has one too.", "Energies are from the Fermi level, and states are counted down to −17 eV. A shell may have gaps between its marks, so its centre is a mean and needn't be a level. Weight in a distant band can pull a mark far out, and the centre too.", "Densities of states are of both spins, and are converged to about 5%, except beside narrow peaks and in dips. Those at the Fermi level are averaged over about 0.1 eV, so beside a steep edge they take in its tail.", "The rest of the states lies in shells that aren't named, such as most elements' outer s, or in no orbital, as between the atoms. Most metals' empty p shells aren't projected on, so their neighbours' counts and shares take in part of that weight.", "These states are calculated without spin–orbit coupling, which would split Ta 5d."], "values": {"filled_shells": {"Ta 5d": {"electrons_per_atom": 3.8, "centre_eV": -2.49, "lower_mark_eV": -4.4, "upper_mark_eV": -0.8}, "Mo 4d": {"electrons_per_atom": 5.2, "centre_eV": -2.64, "lower_mark_eV": -4.5, "upper_mark_eV": -1.0}}, "states_at_the_fermi_level_per_eV_per_atom": 0.36, "mean_states_per_eV_per_atom_in_ranges_from_the_fermi_level": {"−1.5 to 0 eV": 0.91, "−0.3 to 0 eV": 0.38, "0 to 0.3 eV": 0.45, "0 to 1.5 eV": 0.68}, "shares_at_the_fermi_level_percent": {"Mo 4d": 59, "Ta 5d": 20, "the rest": 21}, "states_at_the_fermi_level_per_eV_per_atom_of_its_element": {"Ta 5d": 0.28, "Mo 4d": 0.29}}, "structure": {"origin_choice": 2, "cell": {"a": 3.179, "c": 12.798}, "sites": [["Ta", "2c", 0.25, 0.25, 0.1889], ["Mo", "2c", 0.25, 0.25, 0.4373], ["Mo", "2c", 0.25, 0.25, 0.6823], ["Mo", "2c", 0.25, 0.25, 0.9403]], "relaxed_in": "r²SCAN", "starting_structure": "a calculated one from the Alexandria database"}, "ground_state": {"method": "r²SCAN", "program": "our DFT code", "energy_above_hull_meV_per_atom": 0, "magnetic_order": "none"}, "notes_on_the_results": {"notes": ["Within 1.5 eV of the Fermi level the density of states, per eV and atom and averaged over about 0.1 eV, is highest (1.76) at −1.35 eV. Within 1.5 eV of the Fermi level it is lowest (0.34) at −0.05 eV."]}, "run_times": {"this_property": ["Our DFT code, r²SCAN single point with density of states (8 atoms, 363 k-points, 2,646-point k-mesh for the density of states): 16 s on 16 vCPUs (Intel Xeon)."]}}